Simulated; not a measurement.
{"formula": "Ca4ScZn5", "space_group": "P4/mmm", "property": "relaxed structure and formation energy", "method": {"name": "r²SCAN", "program": "dft", "known_error": "On alloys and other crystals with few anions or none in our tests, it missed measured formation enthalpies by 0.05 eV per atom and volumes by 1.5% on average. Its competing phases and elements may have used any of our builds. Put on one zero, their energies agreed within 0.13 meV per atom in nine of ten, but about one magnetic run in fifty ended in another state."}, "notes": ["A learned potential took the relaxation's first steps, and DFT finished it. No distortion of lower symmetry was looked for, except any that an order of spins or orbitals brings, so the crystal may be unstable against one.", "The hull is built from a list of measured and predicted phases of these elements, in the same method. Most of those were relaxed by a learned potential and then loosely by DFT, which in a few left the potential's cell as it was.", "In our tests the cohesive energies of 22 transition metals missed by 0.4 eV per atom on average, and a compound carries its elements' errors in proportion.", "The states at the Fermi level are averaged over about 0.1 eV.", "A label such as Ca1 counts that element's sites, in the structure's order.", "The formation energy is relative to fcc Ca, hcp Sc (ferromagnetic in r²SCAN, unlike the real metal; the moments lower that metal by about 40 meV per Sc atom) and hcp Zn.", "Our list of phases has no other structure of this formula, so none was compared."], "structure": {"cell": {"a": 3.568, "c": 18.064}, "sites": [["Ca", "2g", 0, 0, 0.1893], ["Ca", "2g", 0, 0, 0.3965], ["Sc", "1a", 0, 0, 0], ["Zn", "1d", 0.5, 0.5, 0.5], ["Zn", "2h", 0.5, 0.5, 0.0791], ["Zn", "2h", 0.5, 0.5, 0.2943]], "relaxed_in": "r²SCAN", "before_relaxation": {"source": "a calculated one from the Alexandria database", "space_group": "P4/mmm", "cell": {"a": 3.585, "c": 18.23}, "sites": [["Ca", "2g", 0, 0, 0.189], ["Ca", "2g", 0, 0, 0.396], ["Sc", "1a", 0, 0, 0], ["Zn", "1d", 0.5, 0.5, 0.5], ["Zn", "2h", 0.5, 0.5, 0.0798], ["Zn", "2h", 0.5, 0.5, 0.2929]]}}, "values": {"formation_energy_eV_per_atom": -0.254, "energy_above_hull_meV_per_atom": 29, "cohesive_energy_eV_per_atom": 2.23, "band_gap_eV": 0.0, "states_at_fermi_level_per_eV_per_atom": 0.62, "unenhanced_sommerfeld_coefficient_mJ_per_K2_per_mol_of_atoms": 1.47, "density_g_per_cm3": 3.84, "volume_Å3_per_atom": 23.0, "magnetic_order": "none", "dimensions_of_bonding": 3, "is_polar": false, "nearest_neighbours_Å": {"Zn–Zn": 2.86, "Sc–Zn": 2.9, "Ca–Zn": 3.13}, "neighbours": {"Ca1": "8 Zn (4 at 3.16 and 4 at 3.21 Å), 1 Sc at 3.42 Å and 4 Ca at 3.57 Å", "Ca2": "8 Zn (4 at 3.13 and 4 at 3.14 Å) and 4 Ca at 3.57 Å", "Sc": "8 Zn at 2.90 Å, 2 Ca at 3.42 Å and 4 Sc at 3.57 Å", "Zn1": "8 Ca at 3.14 Å", "Zn2": "1 Zn at 2.86 Å, 4 Sc at 2.90 Å and 4 Ca at 3.21 Å", "Zn3": "8 Ca (4 at 3.13 and 4 at 3.16 Å)"}, "lowest_mixture_of_other_formulas": [{"formula": "CaZn", "space_group": "Pnma", "share_of_atoms": 0.8, "formation_energy_eV_per_atom": -0.252, "structure_is_by_analogy": true}, {"formula": "ScZn", "space_group": "Pm-3m", "share_of_atoms": 0.2, "formation_energy_eV_per_atom": -0.407, "structure_is_from": "the Materials Project"}], "energy_above_that_mixture_meV_per_atom": 29}, "notes_on_the_results": {"notes": ["No lower state came from starting with parallel or opposed spins."]}, "run_times": {"relaxation_and_ground_state": ["The learned potential PET-MAD, first guess at the structure, which DFT may not use (10 atoms): 12 s on 4 vCPUs (AMD EPYC).", "r²SCAN single point, 8 runs (10 atoms): from 8 s (196 k-points, light settings) to 19 s (144 k-points, spin-polarised, light settings) on 4 vCPUs (AMD EPYC), summing to 2.0 min.", "r²SCAN single point, 4 runs (20 atoms, spin-polarised, light settings): from 8 s (81 k-points) to 15 s (98 k-points) on 16 vCPUs (AMD EPYC), summing to 47 s.", "r²SCAN relaxation (10 atoms, 162 k-points, 5 steps): 25 s on 4 vCPUs (AMD EPYC).", "r²SCAN single point with band energies (10 atoms, 256 k-points, bands at 124 k-points): 9 s on 16 vCPUs (AMD EPYC).", "Together these used 25 vCPU-minutes."]}}